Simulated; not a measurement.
{"formula": "AlV2F9", "space_group": "P-3m1", "property": "orbital make-up of the electronic states", "method": {"name": "r²SCAN+U (U = 1 eV on V), with Löwdin's projections of the states", "program": "our DFT code", "known_error": "In our tests on eleven compounds of Cr to Ni, VASP's U, which acts on other orbitals than our DFT code's, gave the d states 1 to 9 points more of the valence edge, in one made the lowest empty state another band's, and moved the d states' centre up by up to 0.4 eV and the anion's p down by up to 0.6 in the five where those were compared, while another choice of orbitals often changes a share by 10 to 60% of itself."}, "notes": ["Our DFT code projects the states on free atoms' orbitals, made orthogonal by Löwdin's method, and our own script averages over energy, so counts and shares are approximate.", "A shell's centre is the mean energy of the middle 80% of its filled states, over all its element's atoms, and its marks are the means around their 10% and 90% points. Its count includes its share of the bonds, so a formally empty shell has one too.", "What a shell has below the lowest energy that is counted, as in the 2s bands of N, O and F, is left out, so its count can be short.", "Energies are from the valence-band top, and states are counted down to −12 eV. A shell may have gaps between its marks, so its centre is a mean and needn't be a level. Weight in a distant band can pull a mark far out, and the centre too.", "The U lowers the filled states of the shell that it acts on and raises the empty ones, so these figures depend on its size.", "The shares of the highest filled and the lowest empty state are means over any states that are degenerate with them. Those within 0.3 eV can differ, since a flatter band nearby can outweigh that state.", "The rest of the states lies in shells that aren't named, such as most elements' outer s, or in no orbital, as between the atoms. Most metals' empty p shells aren't projected on, so their neighbours' counts and shares take in part of that weight.", "The remaining notes are on the crystal's structure and ground state.", "In our tests on five chlorides and bromides, the gap in r²SCAN with a U was up to 1.5 eV too narrow. We have tested no fluoride, whose gap may be several eV too narrow.", "r²SCAN+U can choose the wrong magnetic order, or give one to a crystal that really has none."], "caution": "The crystal's structure or ground state is in some doubt; see the notes after the results.", "values": {"filled_shells": {"Al 3p": {"electrons_per_atom": 0.5, "centre_eV": -6.28, "lower_mark_eV": -7.0, "upper_mark_eV": -4.1}, "V 3d": {"electrons_per_atom": 2.9, "centre_eV": -2.37, "lower_mark_eV": -6.5, "upper_mark_eV": 0.0}, "F 2p": {"electrons_per_atom": 5.6, "centre_eV": -4.84, "lower_mark_eV": -6.8, "upper_mark_eV": -3.4}}, "shares_within_0.3_eV_of_the_valence_band_top_percent": {"V 3d": 80, "F 2p": 19, "the rest": 1}, "shares_within_0.3_eV_of_the_conduction_band_bottom_percent": {"V 3d": 89, "F 2p": 10, "the rest": 1}, "shares_of_the_highest_filled_state_percent": {"V 3d": 77, "F 2p": 22, "the rest": 1}, "shares_of_the_lowest_empty_state_percent": {"V 3d": 92, "F 2p": 7, "the rest": 1}}, "structure": {"cell": {"a": 5.348, "c": 6.552}, "sites": [["Al", "1a", 0, 0, 0], ["V", "2d", "1/3", "2/3", 0.3238], ["F", "3f", 0.5, 0, 0.5], ["F", "6i", 0.1597, 0.8403, 0.1575]], "relaxed_in": "r²SCAN+U (U = 1 eV on V)", "starting_structure": "a calculated one, made by putting other elements into a structure from the Materials Project or the Crystallography Open Database and relaxing it with the learned potential PET-OMat"}, "ground_state": {"method": "r²SCAN+U", "program": "our DFT code", "energy_above_hull_meV_per_atom": 24, "magnetic_order": "antiferromagnetic", "kind_of_order_is_decided_in_this_method": false}, "notes_on_the_results": {"notes": ["The remaining notes are on the crystal's structure and ground state.", "The magnetic order is undecided, since a last start reached a state below the one that is given, and no other orders were tried there.", "Relaxed from bonds that are long and short in turn from ion to ion, which the starting structure's symmetry forbids, the crystal reaches a state with parallel spins that lies 7.2 meV per V below the state that is given, with a gap of about 1.5 eV. That shifts atoms by up to 0.10 Å, and the gain includes any tilts or other moves that come with it. So it would distort, and the values are the undistorted crystal's.", "The electrons with a U may settle in several states, and this is the lowest that a search found in this cell."]}, "run_times": {"this_property": ["Our DFT code, r²SCAN+U single point with density of states (12 atoms, 144 k-points, 1,296-point k-mesh for the density of states, spin-polarised): 35 s on 16 vCPUs (AMD EPYC)."]}}